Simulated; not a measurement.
{"formula": "Ba2SnSb2", "space_group": "Cmc2_1", "property": "second-order optical susceptibility", "method": {"name": "r²SCAN perturbation theory to third order, for the electrons at low frequency with the ions held, on the structure from r²SCAN+rVV10", "program": "The DFT code, with our own scripts for the figures over directions", "known_error": "The error of these figures isn't known, since our tests against measurement counted no such run."}, "notes": ["The response has local fields but no excitons, and keeps r²SCAN's own gap, which is about 0.5 eV on its k-mesh, though a mesh can miss the band edges.", "The values leave out spin–orbit coupling."], "caution": "The crystal's structure or ground state is in some doubt; see the notes after the results.", "values": {"powder_d_pm_per_V": null, "largest_d_with_pump_and_harmonic_polarised_alike_pm_per_V": null}, "structure": {"cell": {"a": 4.597, "b": 22.332, "c": 7.39}, "sites": [["Ba", "4a", 0, 0.033, 0], ["Ba", "4a", 0, 0.1961, 0.3163], ["Sn", "4a", 0, 0.3924, 0.2031], ["Sb", "4a", 0, 0.1843, 0.7979], ["Sb", "4a", 0, 0.4197, 0.8265]], "relaxed_in": "r²SCAN+rVV10", "starting_structure": "a calculated one from the Alexandria database"}, "ground_state": {"method": "r²SCAN+rVV10", "program": "dft", "energy_above_hull_meV_per_atom": 3, "magnetic_order": "none"}, "notes_on_the_results": {"notes": ["This run failed a check, so its figures are only in these notes, as calculated, and aren't given as values. In r²SCAN+rVV10 the gap is only 0.24 eV, under our limit of 0.3 eV, below which a response of third order may be far off. In r²SCAN+rVV10 the least direct gap is only 0.70 eV, just under our limit of 0.7 eV, below which a response of third order depends strongly on the gap, and may not be converged.", "d = χ⁽²⁾/2 in pm/V, with x, y and z along a, b and c: d₃₃ = +147, d₃₁ = +97.7, d₃₂ = −42.3, and symmetry gives the rest.", "Kurtz and Perry's root mean square over orientations, as for a powder, is 95.7 pm/V. With the pump and its harmonic polarised alike, d reaches 160 pm/V, at θ = 35° from z and φ = 0° from x.", "The electrons' refractive index at low frequency is 3.878 for light polarised along a, 3.535 along b and 3.385 along c. Miller's ratio, the powder's d over the cube of the mean susceptibility of 12.0, is 0.055 pm/V. The run bounds its own numerical error at 0.15 pm/V in an entry of d.", "The remaining notes are on the crystal's structure and ground state.", "In r²SCAN+rVV10, a gap as narrow as this crystal's is often half the real one, or less."]}, "run_times": {"this_property": ["r²SCAN DFPT Raman tensors and χ⁽²⁾ with their ground state (10 atoms, 75 k-points, 1,152-point k-mesh for the density and further k-points of its own for the field's response): 82 min on 16 vCPUs (Intel Xeon)."]}}